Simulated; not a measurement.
{"formula": "Sc5MgNi6", "space_group": "Immm", "property": "optical response and colour of a metal", "method": {"name": "r²SCAN", "program": "dft", "known_error": "In our tests on 21 metals, its reflectance near 633 nm missed the measured one by 4 percentage points in the median, but by 19 to 28 in copper, TiN and AuAl₂, and in an earlier test by 38 in VN."}, "notes": ["The spectrum is that of independent particles, without local fields or spin–orbit coupling. The free electrons' damping isn't calculated, but taken as 0.1 eV. The transitions between bands are smeared by 0.1 eV, and their lifetimes, which would smooth peaks and dips, are left out.", "A reflectance is a flat surface's at normal incidence, and the colour is that of its mirror reflection in daylight. They and ε are means over polarisations. The film is free-standing and has that mean ε, and the sunlight is AM1.5G. The sphere is far smaller than the wavelength, and a value for a range is a mean over photon energy. The dip is the lowest clear local minimum from 390 to 750 nm, and its place is only rough.", "The lowest plasmon is taken as the first energy at which ε₁ rises through zero with an ε₂ under 2, or under 5 if that zero is sharp. The strongest peak of energy loss can lie far higher. Over 8 eV ε₁ often grazes zero, so the plasmon can be many eV wide, and another zero could have counted. Its energy hasn't been tested against measurement."], "values": {"unscreened_plasma_energy_of_free_electrons_eV": 4.89, "least_unscreened_plasma_energy_over_polarisations_eV": 4.54, "polarisation_of_plasmon_and_onset": "along b", "lowest_plasmon_eV": 13.39, "interband_onset_eV": null, "reflectance_percent": {"450 nm": 37, "550 nm": 35, "633 nm": 46, "650 nm": 48}, "permittivity_at_633_nm": {"ε1": -2.4, "ε2": 7.4}, "dip_in_reflectance": {"wavelength_nm": 490, "reflectance_percent": 34}, "interband_ε2": {"0.5 eV": 74, "0.75 eV": 28, "1 eV": 13, "1.25 eV": 9.2, "1.5 eV": 7.6, "2 eV": 7.0, "3 eV": 13, "5 eV": 11}, "plasmonic_quality_−ε1/ε2_at_633_nm": 0.32, "colour_CIELAB": {"L*": 67, "a*": 8, "b*": 0, "C*": 8}, "sunlight_absorbed_by_an_opaque_piece_percent": 38, "daylight_through_a_10_nm_film_percent": 48, "width_of_hyperbolic_range_eV": 0.0, "absorption_of_a_small_sphere_in_water_um2_per_um3": {"400 to 700 nm": 22, "700 to 1350 nm": 7.9}, "mean_interband_ε2_from_800_to_2500_nm": 21}, "structure": {"cell": {"a": 4.428, "b": 6.258, "c": 13.259}, "sites": [["Sc", "2a", 0, 0, 0], ["Sc", "4i", 0, 0, 0.34], ["Sc", "4j", 0.5, 0, 0.1688], ["Mg", "2d", 0.5, 0, 0.5], ["Ni", "4h", 0, 0.2646, 0.5], ["Ni", "8l", 0, 0.2437, 0.17]], "relaxed_in": "r²SCAN", "starting_structure": "a calculated one from the Alexandria database"}, "ground_state": {"method": "r²SCAN", "program": "dft", "energy_above_hull_meV_per_atom": 20, "magnetic_order": "none"}, "notes_on_the_results": {"notes": ["The free electrons' plasma energy is 4.89 eV (4.7 along a, 5.4 along b and 4.5 along c). The plasmon is given for light polarised along b, where the crystal conducts best. That polarisation's ε₁ first rises through zero at 2.13 eV, but with an ε₂ of 7.5 that is too damped to count as a plasmon. The lowest zero that is sharp, or has little loss, is the plasmon at 13.39 eV.", "Up to 8 eV, the mean ε₂ of the transitions between bands has local peaks of 13 at 3.1 eV and 4.2 at 7.2 eV. For light polarised along b, the ε₂ of the transitions between bands is already over 1 at 0.3 eV, the lowest energy that is looked at, so no onset is given. A clear window, in which it stays under 1 just above the plasmon, is looked for only where the plasmon lies under 5 eV.", "Between 0.5 and 5 eV, a small sphere of it in water absorbs with its most prominent peak at 1.99 eV, where its cross-section for each volume is 28 μm² per μm³ and ε is −2.0 + 6.8i. By 5 eV that cross-section has risen further, to 48. The sphere's plasmon needs ε₁ near −3.5 and a small ε₂.", "From 3.68 eV to 4.06 eV, ε₁ is negative for one polarisation and positive for another. But to count as hyperbolic it has to be larger in size than ε₂ in both, and no such range is 0.05 eV wide. Within that stretch it comes nearest at 3.85 eV, where ε is 1.1 + 12i along a, −1.0 + 12i along b and 0.33 + 12i along c."]}, "run_times": {"this_property": ["r²SCAN single point with independent-particle optics (12 atoms, 320 k-points, 160-point k-mesh for the optics, 201 bands, k·p interpolation between the k-points): 2.8 min on 4 vCPUs (AMD EPYC)."]}}